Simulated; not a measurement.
{"formula": "Tl3MnBr6", "space_group": "P-1", "property": "magnetic ground state among collinear orders", "method": {"name": "r²SCAN+U+rVV10 (U = 1.7 eV on Mn)", "program": "dft", "known_error": "On oxides and halides with a U in our tests, it told rightly whether a magnet has a net moment or is an antiferromagnet in 158 of 184, missed measured ordered moments by 0.3 μB on average, and gave an order to 10 of 11 that really have none. Its competing phases and elements may have used any of our builds. Put on one zero, their energies agreed within 0.13 meV per atom in nine of ten, but about one magnetic run in fifty ended in another state."}, "notes": ["The moments are spins alone, and a site's is that within a sphere whose radius is about 0.4 of its atom's shortest bond.", "A label such as Mn1 counts that element's sites, in the structure's order.", "The values with spin–orbit coupling rest on a further run, with no atom moved and the spins started along c. All the others leave it out.", "In our tests on five chlorides and bromides, the gap in r²SCAN with a U was up to 1.5 eV too narrow."], "caution": "Some of these results are doubtful; see the notes after them.", "structure": {"cell": {"a": 7.138, "b": 13.43, "c": 13.647, "alpha": 73.64, "beta": 88.66, "gamma": 88.65}, "sites": [["Tl", "1a", 0, 0, 0], ["Tl", "1e", 0.5, 0.5, 0], ["Tl", "1f", 0.5, 0, 0.5], ["Tl", "1g", 0, 0.5, 0.5], ["Tl", "2i", 0.0244, 0.1695, 0.5811], ["Tl", "2i", 0.0475, 0.6769, 0.0718], ["Tl", "2i", 0.445, 0.4094, 0.3178], ["Tl", "2i", 0.456, 0.9355, 0.837], ["Mn", "2i", 0.0147, 0.7464, 0.75], ["Mn", "2i", 0.4735, 0.2588, 0.7478], ["Br", "2i", 0.1054, 0.1397, 0.1371], ["Br", "2i", 0.1089, 0.6381, 0.613], ["Br", "2i", 0.1368, 0.4204, 0.1359], ["Br", "2i", 0.1673, 0.1555, 0.8016], ["Br", "2i", 0.1829, 0.9248, 0.614], ["Br", "2i", 0.2007, 0.6311, 0.3263], ["Br", "2i", 0.2954, 0.1676, 0.373], ["Br", "2i", 0.3164, 0.3822, 0.5633], ["Br", "2i", 0.3326, 0.7038, 0.8405], ["Br", "2i", 0.3573, 0.8594, 0.0932], ["Br", "2i", 0.3603, 0.3959, 0.8352], ["Br", "2i", 0.4254, 0.8712, 0.3707]], "relaxed_in": "r²SCAN+U+rVV10 (U = 1.7 eV on Mn)", "starting_structure": "a calculated one from the Alexandria database"}, "values": {"magnetic_order": "antiferromagnetic", "kind_of_order_is_decided_in_this_method": true, "net_moment_μB_per_formula_unit": 0.0, "site_moments_μB": {"Mn1": [4.46, -4.46], "Mn2": [4.45, -4.45]}, "with_spin_orbit": {"sizes_of_spin_moments_μB": {"Mn": 4.45}}, "without_it_on_the_same_k_points": {"sizes_of_spin_moments_μB": {"Mn": 4.45}}, "list_of_orders": [{"order": "parallel spins", "energy_meV_per_magnetic_atom": 0}, {"order": "the ground state's order (spins opposed in none of the Mn–Mn pairs at 7.19 Å and 1/4 at 7.60 Å)", "energy_meV_per_magnetic_atom": 32}, {"order": "spins opposed in none of the Mn–Mn pairs at 7.19 Å and half at 7.60 Å", "energy_meV_per_magnetic_atom": 35}, {"order": "spins opposed in all of the Mn–Mn pairs at 7.19 Å and half at 7.60 Å", "energy_meV_per_magnetic_atom": 35}]}, "ground_state": {"method": "r²SCAN+U+rVV10", "program": "dft", "energy_above_hull_meV_per_atom": 48}, "notes_on_the_results": {"notes": ["By their coarse meshes of k-points, the list's energies can be several meV off.", "The crystal's relaxation began in space group P2_1/c with 20 atoms in the primitive cell, and didn't keep that symmetry.", "Spins are parallel out to 7.60 Å, and opposed in all of the Mn1–Mn2 pairs at 7.65 Å and in none at 7.69 Å. The spins form (001) layers 6.6 Å apart, two up and two down. With its spins parallel, the net moment is 4.09 μB per formula unit, which counts the spin outside the spheres too.", "This is the lowest state found from seven collinear starts. The list's distances and energies, per Mn, are from rougher runs with fewer k-points, on the structure relaxed from parallel spins. With the two compared states relaxed and with the full k-points, this state lies 17.1 meV per Mn below parallel spins. The list leaves out further states, from +40 up.", "This order ends lower than in the list, after a relaxation that strains the crystal by up to 1.9% and shifts atoms by up to 0.46 Å.", "The electrons with a U may settle in several states, and this is the lowest that a search found in this cell.", "The ground state's band edges weren't searched for again with spin–orbit coupling, so its gap with that may be too wide."]}}